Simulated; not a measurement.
{"material": "Fe(110) on B-ended TiB₂(0001) (aluminium diboride structure)", "family": "metal films on borides", "design": {"metal": "Fe(110)", "substrate": "TiB2(0001):B"}, "interface": "Fe(110) on B-ended TiB₂(0001) (aluminium diboride structure)", "metal_structure": "bcc", "model": "A clean film on a clean face, at 0 K. It is strained to a common cell with at least six of its atoms to a layer, and never to a smaller one or a multiple of that, even where the two lattices match, so it usually meets the face at many different sites. The work of adhesion is the work to part them, or twice the metal's surface energy if that is less. The contact angle follows from it by the Young–Dupré equation.", "method": "r²SCAN+rVV10 with PAW at 450 eV, in the DFT code. The learned potential PET-MAD searched for the face's reconstruction and the film's placing, and DFT relaxed the lowest that it found, with the ceramic's lower half held and the film's outer layers rigid. There is no dipole correction. Each material's crystal and surface energy, and an insulator's band edges, were calculated once beforehand, and aren't among this design's timed runs.", "check_against_measurements": {"summary": "The work of adhesion was compared with published wetting, mostly read at second hand (Samsonov 1973, Passerone 2006 and 2007, and others). Nearly all is of liquid drops, whose works were divided by 0.78, the median ratio of the liquids' measured tensions to the calculated surface energies. On 18 pairs, changes were 1.21 J/m² off, against 1.36 for predicting none. All 18 were calculated to wet fully, though 13 were measured at over 90°, perhaps on oxidised faces. Each value is then twice the metal's surface energy, whatever the substrate. With one disputed pair, Cu on TiB₂, the method is no better than predicting no change. The height is unchecked. Those pairs are all on TiB₂, ZrB₂ and HfB₂, so the other borides are unchecked, as are films of Sb, Bi and compounds.", "properties": {"work of adhesion": {"bar": "missed, with an error in a change of 1.21 J/m² where at most 0.45 was allowed, and 55% of signs right where 80% were needed", "least_change_taken_as_resolved": "1.3 J/m²"}}}, "warnings": ["PET-MAD has no spin and distorts iron films, so this placing is little better than random. A defect left in the film can lower the work by about 0.25 J/m².", "The pair was screened for reactions by a potential with no spin, which can miss this metal's."], "caution": "Some of these results are doubtful; see the notes after them.", "work_of_adhesion_J_per_m2": 5.39, "work_to_part_J_per_m2": 5.39, "work_to_part_before_sides_relax_J_per_m2": 5.69, "work_to_part_by_PET_MAD_J_per_m2": 5.61, "given_back_as_sides_relax_J_per_m2": {"film": 0.12, "ceramic": 0.18}, "contact_angle_degrees": 26, "metal_surface_energy_J_per_m2": 2.84, "ceramic_surface_energy_mean_of_both_faces_J_per_m2": 4.68, "first_layer_above_highest_ceramic_atom_angstrom": 1.74, "first_layer_to_nearest_ceramic_atom": {"Fe–Ti": {"least_angstrom": 3.13, "mean_angstrom": 3.57, "film_atoms": 11, "film_atoms_near_the_least": 3, "near_means_within_angstrom": 0.35}, "Fe–B": {"least_angstrom": 2.05, "mean_angstrom": 2.11, "film_atoms": 11, "film_atoms_near_the_least": 11, "near_means_within_angstrom": 0.35}}, "in_the_top_angstrom_of_a_cell_of_the_bare_face": "2 B", "area_angstrom2": 63.3, "film_principal_strains": [0.0319, -0.0323], "angle_as_laid_between_film_shortest_in_plane_bond_and_face_shortest_repeat_degrees": 10.9, "k_mesh": [4, 3, 1], "structure_relaxed_by_PET_MAD": {"cell_angstrom": [[6.045, 0.0, 0.0], [0.0, 10.47, 0.0], [0.0, 0.0, 26.281]], "elements": ["Ti", "Ti", "Ti", "Ti", "Ti", "Ti", "Ti", "Ti", "B", "B", "B", "B", "B", "B", "B", "B", "B", "B", "B", "B", "B", "B", "B", "B", "Ti", "Ti", "Ti", "Ti", "Ti", "Ti", "Ti", "Ti", "B", "B", "B", "B", "B", "B", "B", "B", "B", "B", "B", "B", "B", "B", "B", "B", "Ti", "Ti", "Ti", "Ti", "Ti", "Ti", "Ti", "Ti", "B", "B", "B", "B", "B", "B", "B", "B", "B", "B", "B", "B", "B", "B", "B", "B", "Fe", "Fe", "Fe", "Fe", "Fe", "Fe", "Fe", "Fe", "Fe", "Fe", "Fe", "Fe", "Fe", "Fe", "Fe", "Fe", "Fe", "Fe", "Fe", "Fe", "Fe", "Fe", "Fe", "Fe", "Fe", "Fe", "Fe", "Fe", "Fe", "Fe", "Fe", "Fe", "Fe", "Fe", "Fe", "Fe", "Fe", "Fe", "Fe", "Fe", "Fe", "Fe", "Fe", "Fe"], "positions_angstrom": [[0.0, 0.0, 5.5], [3.023, 0.0, 5.5], [1.512, 2.618, 5.5], [0.0, 5.235, 5.5], [4.534, 2.618, 5.5], [3.023, 5.235, 5.5], [1.512, 7.853, 5.5], [4.534, 7.853, 5.5], [0.0, 1.745, 7.03], [3.023, 1.745, 7.03], [1.511, 4.363, 7.03], [0.0, 6.98, 7.03], [4.534, 4.363, 7.03], [3.023, 6.98, 7.03], [1.511, 9.598, 7.03], [4.534, 9.598, 7.03], [1.511, 0.873, 7.03], [4.534, 0.873, 7.03], [3.023, 3.49, 7.03], [1.511, 6.108, 7.03], [0.0, 3.49, 7.03], [4.534, 6.108, 7.03], [3.023, 8.725, 7.03], [0.0, 8.725, 7.03], [0.0, 0.0, 8.648], [3.022, 0.0, 8.648], [1.511, 2.618, 8.648], [0.0, 5.235, 8.648], [4.534, 2.618, 8.648], [3.022, 5.235, 8.648], [1.511, 7.853, 8.648], [4.534, 7.853, 8.648], [-0.003, 1.745, 10.262], [3.022, 1.745, 10.259], [1.524, 4.365, 10.254], [0.001, 6.981, 10.254], [4.546, 4.362, 10.258], [3.03, 6.978, 10.257], [1.502, 9.597, 10.254], [4.524, 9.597, 10.253], [1.505, 0.871, 10.249], [4.526, 0.875, 10.257], [3.035, 3.493, 10.267], [1.522, 6.108, 10.258], [0.007, 3.492, 10.258], [4.541, 6.108, 10.254], [3.017, 8.724, 10.252], [-0.009, 8.726, 10.254], [-0.049, 0.0, 11.871], [2.99, -0.012, 11.876], [1.528, 2.625, 11.867], [0.044, 5.26, 11.876], [4.549, 2.607, 11.898], [3.069, 5.229, 11.9], [1.504, 7.845, 11.858], [4.525, 7.857, 11.879], [-0.04, 1.745, 13.51], [2.933, 1.717, 13.455], [1.583, 4.418, 13.418], [0.022, 7.057, 13.496], [4.651, 4.346, 13.437], [3.065, 6.94, 13.476], [1.436, 9.552, 13.424], [4.438, 9.616, 13.469], [1.466, 0.815, 13.354], [4.444, 0.892, 13.526], [3.066, 3.468, 13.583], [1.543, 6.153, 13.509], [0.119, 3.517, 13.4], [4.604, 6.119, 13.444], [2.96, 8.673, 13.471], [-0.069, 8.774, 13.47], [4.493, 7.913, 14.728], [6.823, 8.678, 15.349], [5.143, 10.476, 15.311], [8.781, 10.178, 14.836], [7.075, 11.896, 15.204], [5.322, 13.666, 15.126], [9.466, 12.402, 15.39], [7.688, 14.19, 15.332], [6.1, 15.957, 14.821], [9.528, 15.542, 14.9], [8.318, 6.884, 15.408], [4.431, 6.377, 16.803], [6.664, 7.01, 16.945], [5.119, 8.856, 16.935], [8.886, 8.5, 16.846], [7.222, 10.319, 16.86], [5.494, 12.172, 16.95], [9.544, 10.803, 16.986], [7.847, 12.786, 17.094], [6.121, 14.857, 16.957], [9.91, 14.096, 16.931], [8.333, 15.741, 16.951], [4.217, 7.82, 18.763], [6.416, 8.772, 18.763], [4.767, 10.675, 18.763], [8.614, 9.723, 18.763], [6.965, 11.627, 18.763], [5.316, 13.531, 18.763], [9.163, 12.579, 18.763], [7.515, 14.483, 18.763], [5.866, 16.386, 18.763], [9.713, 15.434, 18.763], [8.064, 6.868, 18.763], [3.943, 6.392, 20.782], [6.141, 7.344, 20.782], [4.492, 9.247, 20.782], [8.339, 8.296, 20.782], [6.69, 10.199, 20.782], [5.042, 12.103, 20.782], [8.888, 11.151, 20.782], [7.24, 13.055, 20.782], [5.591, 14.958, 20.782], [9.438, 14.007, 20.782], [7.789, 15.91, 20.782]]}, "structure_relaxed_by_DFT": {"cell_angstrom": [[6.045, 0.0, 0.0], [0.0, 10.47, 0.0], [0.0, 0.0, 26.281]], "elements": ["Ti", "Ti", "Ti", "Ti", "Ti", "Ti", "Ti", "Ti", "B", "B", "B", "B", "B", "B", "B", "B", "B", "B", "B", "B", "B", "B", "B", "B", "Ti", "Ti", "Ti", "Ti", "Ti", "Ti", "Ti", "Ti", "B", "B", "B", "B", "B", "B", "B", "B", "B", "B", "B", "B", "B", "B", "B", "B", "Ti", "Ti", "Ti", "Ti", "Ti", "Ti", "Ti", "Ti", "B", "B", "B", "B", "B", "B", "B", "B", "B", "B", "B", "B", "B", "B", "B", "B", "Fe", "Fe", "Fe", "Fe", "Fe", "Fe", "Fe", "Fe", "Fe", "Fe", "Fe", "Fe", "Fe", "Fe", "Fe", "Fe", "Fe", "Fe", "Fe", "Fe", "Fe", "Fe", "Fe", "Fe", "Fe", "Fe", "Fe", "Fe", "Fe", "Fe", "Fe", "Fe", "Fe", "Fe", "Fe", "Fe", "Fe", "Fe", "Fe", "Fe", "Fe", "Fe", "Fe", "Fe"], "positions_angstrom": [[0.0, 0.0, 5.5], [3.023, 0.0, 5.5], [1.512, 2.618, 5.5], [0.0, 5.235, 5.5], [4.534, 2.618, 5.5], [3.023, 5.235, 5.5], [1.512, 7.853, 5.5], [4.534, 7.853, 5.5], [0.0, 1.745, 7.03], [3.023, 1.745, 7.03], [1.511, 4.363, 7.03], [0.0, 6.98, 7.03], [4.534, 4.363, 7.03], [3.023, 6.98, 7.03], [1.511, 9.598, 7.03], [4.534, 9.598, 7.03], [1.511, 0.873, 7.03], [4.534, 0.873, 7.03], [3.023, 3.49, 7.03], [1.511, 6.108, 7.03], [0.0, 3.49, 7.03], [4.534, 6.108, 7.03], [3.023, 8.725, 7.03], [0.0, 8.725, 7.03], [0.0, 0.0, 8.648], [3.022, 0.0, 8.648], [1.511, 2.618, 8.648], [0.0, 5.235, 8.648], [4.534, 2.618, 8.648], [3.022, 5.235, 8.648], [1.511, 7.853, 8.648], [4.534, 7.853, 8.648], [-0.006, 1.745, 10.261], [3.021, 1.744, 10.26], [1.516, 4.363, 10.253], [0.001, 6.982, 10.252], [4.539, 4.361, 10.257], [3.027, 6.98, 10.252], [1.504, 9.598, 10.256], [4.529, 9.598, 10.257], [1.506, 0.872, 10.255], [4.528, 0.874, 10.259], [3.028, 3.49, 10.262], [1.518, 6.108, 10.255], [0.002, 3.491, 10.26], [4.537, 6.108, 10.254], [3.019, 8.725, 10.253], [-0.005, 8.726, 10.253], [-0.029, 0.005, 11.869], [3.002, -0.008, 11.866], [1.51, 2.617, 11.851], [0.016, 5.246, 11.86], [4.537, 2.62, 11.894], [3.053, 5.23, 11.869], [1.512, 7.849, 11.85], [4.53, 7.854, 11.875], [-0.019, 1.729, 13.556], [2.952, 1.74, 13.415], [1.543, 4.392, 13.352], [0.028, 7.021, 13.451], [4.61, 4.357, 13.476], [3.054, 6.951, 13.414], [1.478, 9.569, 13.448], [4.484, 9.607, 13.491], [1.48, 0.836, 13.399], [4.461, 0.89, 13.461], [3.034, 3.506, 13.556], [1.534, 6.119, 13.462], [0.076, 3.502, 13.434], [4.58, 6.108, 13.47], [2.99, 8.685, 13.45], [-0.039, 8.747, 13.389], [4.467, 7.865, 15.002], [6.703, 8.852, 15.366], [5.096, 10.773, 15.357], [8.883, 9.916, 15.191], [7.241, 11.792, 15.395], [5.502, 13.558, 15.35], [9.426, 12.67, 15.37], [7.694, 14.432, 15.35], [6.06, 16.296, 15.205], [9.818, 15.484, 15.288], [8.212, 7.0, 15.356], [4.152, 6.48, 17.269], [6.358, 7.379, 17.294], [4.74, 9.278, 17.277], [8.573, 8.395, 17.296], [6.933, 10.275, 17.342], [5.274, 12.177, 17.354], [9.143, 11.193, 17.322], [7.472, 13.122, 17.38], [5.8, 15.035, 17.316], [9.66, 14.087, 17.338], [8.003, 15.975, 17.317], [4.454, 7.886, 19.332], [6.653, 8.838, 19.332], [5.004, 10.741, 19.332], [8.851, 9.79, 19.332], [7.202, 11.693, 19.332], [5.554, 13.597, 19.332], [9.4, 12.645, 19.332], [7.752, 14.549, 19.332], [6.103, 16.452, 19.332], [9.95, 15.501, 19.332], [8.301, 6.934, 19.332], [4.18, 6.458, 21.351], [6.378, 7.41, 21.351], [4.729, 9.314, 21.351], [8.576, 8.362, 21.351], [6.927, 10.266, 21.351], [5.279, 12.169, 21.351], [9.126, 11.217, 21.351], [7.477, 13.121, 21.351], [5.828, 15.025, 21.351], [9.675, 14.073, 21.351], [8.026, 15.977, 21.351]]}, "notes_on_the_results": {"warnings": ["Some of the ceramic's atoms have moments in the joined cell, so its bare slab was relaxed with spin too, from those moments. That lowered it by 0.29 J/m², with moments that ended at up to 0.49 μB. The work to part allows for this, though only roughly, since the two cells' moments needn't be arranged alike. The ceramic's surface energy doesn't."]}, "run_times": ["search of a film's placings with PET-MAD (116 atoms): 88 s on 16 vCPUs (Intel Xeon).", "r²SCAN+rVV10 relaxation of a slab (116 atoms): 2,276 s on 60 vCPUs (AMD EPYC).", "r²SCAN+rVV10 relaxation of a slab, 5 runs (44 to 72 atoms): 28 to 432 s each on 16 vCPUs (AMD EPYC, Intel Xeon)."]}